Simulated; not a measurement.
{"formula": "Zr4Ru2Rh", "space_group": "R-3m", "property": "Bader charges", "method": {"name": "r²SCAN, with Bader's analysis of the density", "program": "our DFT code", "known_error": "In our tests on over 100 crystals, our DFT code's and VASP's mean charges of an element differed by 0.01 e in the median, and by about 0.3 e at most, in perchlorates, where our DFT code's match a calculation with all the electrons."}, "notes": ["Sites are numbered by element in the order of the structure's list, and are given only where an element's atoms differ by 0.05 e or more.", "A Bader charge is not an oxidation state: in a salt it's usually smaller, and in an alloy it also counts how the atoms share the space.", "Our own script averages the atoms' charges, and gives any maximum of the density on a bond between two like atoms of a non-metal or metalloid to those atoms.", "Electrons between the atoms, as in an electride, count as an atom's unless the density has a maximum there."], "structure": {"cell": {"a": 4.57, "c": 22.389}, "sites": [["Zr", "6c", 0, 0, 0.1284], ["Zr", "6c", 0, 0, 0.3787], ["Ru", "6c", 0, 0, 0.2517], ["Rh", "3a", 0, 0, 0]], "relaxed_in": "r²SCAN", "starting_structure": "a calculated one from the Alexandria database"}, "values": {"mean_charges_e": {"Zr": 1.44, "Ru": -2.12, "Rh": -1.52}, "charges_of_unlike_sites_e": {"Zr1": 1.37, "Zr2": 1.51}, "mean_basin_volumes_Å3": {"Zr": 15.1, "Ru": 26.8, "Rh": 21.1}}, "ground_state": {"method": "r²SCAN", "program": "our DFT code", "energy_above_hull_meV_per_atom": 79, "magnetic_order": "none"}, "run_times": {"this_property": ["Our DFT code, r²SCAN single point with Bader charges (7 atoms, 864 k-points): 27 s on 4 vCPUs (Intel Xeon)."]}}